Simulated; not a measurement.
{"material": "amorphous SiO₂/largely crystalline HfO₂ with an oxide layer of Ge, at 3.6×10¹⁴ cations/cm²", "family": "thinner and thicker dipole layers between amorphous silica and largely crystalline hafnia", "design": {"dopant": "Ge", "codopant": null, "share": 50, "cations": 4}, "added_cations_1e14_per_cm2": {"Ge": 3.63}, "method": "Learned potentials made this structure. NEP89 quenched the two films, and PET-MAD relaxed them, and then, with every mass set to 25 u, melted the middle of the stack at 5000 K, held it at 3200 K for 4.5 ps, cooled it to 1400 K in 9 ps and then to 100 K, and relaxed it. r²SCAN at 500 eV (PAW, Γ point, dipole correction) then relaxed it for up to 12 steps, towards 0.12 eV/Å. Atoms tagged 0 stayed where the potentials put them, and those tagged 2 moved as one body. The undoped stacks' and crystalline oxides' values were calculated beforehand in the DFT code, with the same PAW files. A threshold shift is the vacuum step of a blank, which is the same stack with a layer of HfO₂, less this stack's. The blank's layer has as many cations as this one. What HSE06 adds to the blank is taken from a blank with eight. No cell was tested for whether bonds still join the silica to the hafnia.", "check_against_measurements": "At this dose the method failed its check. With La, Al and Y, mean shifts from the blank were 0.165 V off, where predicting no shift gives 0.166, though the three came out in the measured order. From the stack with no layer, which wasn't the check's zero, they were 0.05 V off. The measured values were interpolated or scaled from other doses, and the other elements and quantities are unchecked at this one. No measured shift was compared for Ge.", "limits": "There is no silicon channel, gate metal or fixed charge, and the layer was put at the interface by hand. The potentials have no explicit long-range electrostatics. PET-MAD's energies favour large dipoles more than r²SCAN's do, so it probably exaggerates differences between layers. The slab's free faces can set its gap. The melt's height is fixed by an assumed volume for each oxide, which the added thickness mostly repeats.", "note": "This is one small glass. Its step scatters from glass to glass by 0.6 to 1.2 V, depending on the layer, so only the mean of many is a prediction. A state's shares are as the DFT code divides it among the atoms, and another division would give other shares.", "zero_of_the_shifts": "The blank only adds HfO₂ to HfO₂, which should shift nothing, yet its vacuum step lies 0.21 ± 0.05 V from that of the stack with no layer, for an unknown cause. So the zero of these shifts is unsure by about that much, and those from the blank were mostly more negative than the measured ones.", "threshold_shift_of_all_cells_V": {"mean": 0.013, "standard_error": 0.075, "cells": 125, "mean_from_the_stack_with_no_layer": 0.232}, "r2SCAN": {"vacuum_step_hafnia_less_silica_eV": -2.355, "slab_gap_eV": 4.114, "highest_filled_state_shares": {"O": 0.96, "Si": 0.03, "Hf": 0.0, "Ge": 0.0}, "lowest_empty_state_shares": {"O": 0.4, "Si": 0.0, "Hf": 0.58, "Ge": 0.01}, "threshold_shift_V": 1.369, "largest_force_left_eV_per_angstrom": 0.045, "dopants": {"Ge": {"effective_coordination_number": 4.18, "oxygen_bond_angstrom": 1.788, "share_of_its_oxygens_on_Si": 0.29, "share_of_its_oxygens_on_Hf": 0.71}}, "Si_O_Si_bridges": 41, "oxygens_on_one_Si": 14, "O_O_bonds": 0}, "structure_from_the_learned_potentials": {"cell_angstrom": [10.5, 10.5, 28.0], "elements": "O O Si O O O O O O Si Si O Si Si Si O O O Si O O O Si O O O Si Si O O Si O O O Si O Si O O Si O O O O O Si O Si O Si Si O O Si Si Si O O O O O Si O O O O Si Si O O O O Hf Hf O Hf O O Hf O Hf O O Hf Hf O Hf O Hf O O O O O O Hf O O O O O Hf O Hf O O Hf Hf O O Hf O O O O O O O O O Hf O O O O Hf O O Hf Hf Hf O O Hf O Hf Hf O O O O O Hf O Ge O O O Ge O Ge O O Ge O O", "tags": "100001000111110101000100000111101001000111011101100111001001000100101010111212121111222121222211111122111121212122212122121122121111222222221122111111111111", "positions_angstrom": [[5.108, 4.191, 10.185], [2.27, 1.735, 8.428], [4.449, 5.534, 6.23], [8.019, 7.15, 5.238], [8.524, 3.012, 6.462], [1.407, 6.648, 11.222], [5.318, 6.712, 5.489], [0.569, 9.319, 8.678], [6.514, 10.289, 7.728], [3.996, 8.79, 9.787], [3.668, 3.769, 10.827], [6.313, 7.523, 12.802], [8.798, 4.119, 14.901], [9.919, 9.728, 15.473], [6.81, 8.898, 8.545], [8.896, 10.422, 14.44], [5.598, 1.404, 5.865], [8.312, 9.044, 9.177], [6.651, 0.181, 6.13], [6.735, 7.722, 7.435], [9.37, 0.597, 7.881], [3.077, 0.88, 12.936], [8.494, 4.187, 7.575], [1.124, 5.967, 8.353], [9.398, 8.479, 6.928], [2.342, 7.92, 7.206], [1.857, 1.486, 6.84], [9.635, 3.412, 10.214], [3.941, 9.489, 11.241], [2.046, 8.842, 12.739], [3.302, 2.396, 13.471], [7.057, 4.287, 8.275], [3.244, 2.255, 10.528], [2.818, 5.676, 6.136], [5.484, 4.293, 8.62], [5.592, 8.632, 9.554], [4.62, 2.615, 6.363], [8.17, 0.663, 5.693], [8.886, 5.684, 7.158], [5.577, 6.066, 12.702], [10.409, 8.262, 15.108], [6.727, 5.108, 11.986], [1.88, 10.378, 6.608], [3.232, 7.354, 9.599], [0.507, 2.564, 10.414], [2.06, 6.21, 9.784], [4.791, 5.529, 7.825], [1.832, 1.684, 10.005], [5.311, 5.524, 14.214], [1.972, 9.331, 7.841], [1.638, 6.504, 6.887], [8.193, 2.862, 10.878], [8.446, 3.695, 13.38], [8.093, 4.197, 11.89], [9.27, 1.555, 6.558], [6.573, 7.714, 5.816], [2.621, 4.722, 10.054], [0.367, 1.914, 6.281], [4.869, 4.063, 5.63], [3.627, 3.667, 12.448], [4.868, 2.918, 7.964], [9.285, 6.987, 6.276], [3.149, 9.836, 8.833], [4.621, 2.407, 14.405], [9.59, 3.572, 8.603], [6.321, 9.27, 5.343], [2.641, 10.153, 11.972], [9.541, 9.507, 8.184], [1.635, 0.296, 10.847], [3.066, 2.214, 6.043], [9.438, 4.816, 11.104], [0.346, 6.641, 5.885], [4.996, 4.294, 18.633], [8.492, 4.73, 18.685], [9.856, 0.575, 18.926], [3.133, 0.762, 21.225], [6.938, 8.512, 18.601], [8.383, 9.854, 20.746], [5.093, 9.57, 18.48], [6.632, 7.449, 22.76], [10.089, 1.742, 17.173], [9.476, 5.592, 14.913], [9.922, 3.308, 18.525], [5.329, 3.916, 15.419], [10.133, 6.01, 21.236], [3.129, 4.636, 22.71], [8.386, 3.345, 22.333], [5.695, 0.236, 16.918], [4.884, 8.597, 22.33], [0.99, 5.078, 16.703], [1.384, 7.126, 20.944], [4.882, 1.881, 20.94], [4.883, 7.128, 20.942], [3.131, 9.886, 22.693], [6.759, 8.255, 15.559], [8.877, 9.336, 18.74], [1.886, 7.482, 16.838], [1.479, 2.645, 17.165], [4.105, 8.055, 14.615], [10.252, 5.694, 19.184], [10.131, 7.448, 22.759], [3.133, 6.009, 21.236], [3.124, 9.623, 18.81], [1.362, 4.3, 18.646], [3.196, 3.599, 18.938], [8.762, 9.469, 16.734], [6.632, 6.012, 21.234], [7.206, 10.351, 15.495], [10.137, 2.196, 22.753], [1.875, 2.767, 14.215], [8.383, 8.6, 22.331], [5.175, 2.786, 17.196], [8.388, 4.604, 20.754], [1.387, 1.88, 20.934], [1.378, 9.852, 20.746], [6.928, 3.284, 18.77], [6.635, 9.892, 22.702], [5.146, 5.496, 16.933], [4.888, 9.853, 20.747], [10.138, 4.638, 22.711], [1.933, 8.037, 18.756], [3.133, 2.192, 22.76], [6.595, 5.796, 19.082], [8.494, 6.304, 17.294], [4.879, 4.602, 20.754], [4.882, 3.345, 22.335], [7.958, 1.511, 16.746], [6.634, 4.639, 22.704], [3.358, 6.625, 15.766], [6.518, 7.044, 17.27], [10.281, 6.717, 16.3], [2.787, 6.19, 19.1], [8.382, 7.129, 20.942], [10.135, 0.761, 21.227], [6.633, 2.198, 22.756], [1.383, 8.596, 22.331], [6.633, 0.763, 21.228], [3.136, 7.446, 22.762], [10.132, 9.89, 22.702], [8.384, 1.88, 20.94], [10.442, 8.211, 18.502], [7.374, 4.049, 15.71], [1.386, 3.344, 22.332], [1.383, 4.6, 20.751], [6.543, 1.773, 17.792], [4.082, 6.406, 12.073], [4.679, 7.934, 17.388], [6.539, 0.62, 19.154], [1.622, 3.648, 15.698], [6.014, 10.18, 13.933], [5.679, 8.496, 14.087], [3.248, 4.484, 15.76], [2.119, 6.39, 14.168], [2.446, 7.102, 12.608], [9.956, 3.141, 15.569], [0.447, 0.262, 16.13]]}, "structure_after_r2SCAN": {"cell_angstrom": [10.5, 10.5, 28.0], "elements": "O O Si O O O O O O Si Si O Si Si Si O O O Si O O O Si O O O Si Si O O Si O O O Si O Si O O Si O O O O O Si O Si O Si Si O O Si Si Si O O O O O Si O O O O Si Si O O O O Hf Hf O Hf O O Hf O Hf O O Hf Hf O Hf O Hf O O O O O O Hf O O O O O Hf O Hf O O Hf Hf O O Hf O O O O O O O O O Hf O O O O Hf O O Hf Hf Hf O O Hf O Hf Hf O O O O O Hf O Ge O O O Ge O Ge O O Ge O O", "tags": "100001000111110101000100000111101001000111011101100111001001000100101010111212121111222121222211111122111121212122212122121122121111222222221122111111111111", "positions_angstrom": [[5.166, 4.247, 10.194], [2.27, 1.735, 8.428], [4.449, 5.534, 6.23], [8.019, 7.15, 5.238], [8.524, 3.012, 6.462], [1.51, 6.72, 11.285], [5.318, 6.712, 5.489], [0.569, 9.319, 8.678], [6.514, 10.289, 7.728], [4.021, 8.824, 9.784], [3.73, 3.839, 10.836], [6.542, 7.713, 12.779], [9.116, 4.42, 14.887], [10.24, 10.043, 15.493], [6.81, 8.898, 8.545], [9.226, 10.747, 14.457], [5.598, 1.404, 5.865], [8.313, 9.044, 9.176], [6.651, 0.181, 6.13], [6.735, 7.722, 7.435], [9.37, 0.597, 7.881], [3.32, 0.999, 12.963], [8.494, 4.187, 7.575], [1.124, 5.967, 8.353], [9.398, 8.479, 6.928], [2.342, 7.92, 7.206], [1.857, 1.486, 6.84], [9.712, 3.484, 10.205], [4.045, 9.589, 11.209], [2.237, 8.963, 12.791], [3.57, 2.513, 13.51], [7.057, 4.287, 8.275], [3.301, 2.337, 10.514], [2.818, 5.676, 6.136], [5.484, 4.293, 8.62], [5.604, 8.61, 9.551], [4.62, 2.615, 6.363], [8.17, 0.663, 5.693], [8.886, 5.684, 7.158], [5.769, 6.274, 12.666], [10.728, 8.579, 15.122], [6.891, 5.287, 11.949], [1.88, 10.378, 6.608], [3.245, 7.394, 9.604], [0.575, 2.634, 10.418], [2.075, 6.258, 9.798], [4.791, 5.529, 7.825], [1.89, 1.745, 10.017], [5.509, 5.737, 14.18], [1.972, 9.331, 7.841], [1.638, 6.504, 6.887], [8.313, 2.99, 10.974], [8.74, 4.018, 13.367], [8.271, 4.397, 11.872], [9.27, 1.555, 6.558], [6.573, 7.714, 5.816], [2.664, 4.787, 10.086], [0.367, 1.914, 6.281], [4.869, 4.063, 5.63], [3.759, 3.769, 12.451], [4.868, 2.918, 7.964], [9.285, 6.987, 6.276], [3.149, 9.836, 8.833], [4.939, 2.624, 14.38], [9.59, 3.572, 8.603], [6.321, 9.27, 5.343], [2.805, 10.28, 12.006], [9.541, 9.507, 8.184], [1.738, 0.392, 10.927], [3.066, 2.214, 6.043], [9.571, 4.958, 10.984], [0.346, 6.641, 5.885], [5.344, 4.645, 18.624], [8.846, 5.081, 18.69], [10.184, 0.926, 18.937], [3.492, 1.144, 21.225], [7.287, 8.856, 18.62], [8.741, 10.235, 20.746], [5.442, 9.924, 18.496], [6.99, 7.83, 22.759], [10.412, 2.066, 17.194], [9.79, 5.894, 14.912], [10.252, 3.659, 18.53], [5.636, 4.152, 15.395], [10.491, 6.391, 21.236], [3.487, 5.017, 22.71], [8.745, 3.726, 22.332], [6.053, 0.554, 16.914], [5.243, 8.978, 22.33], [1.355, 5.381, 16.682], [1.743, 7.507, 20.944], [5.24, 2.262, 20.939], [5.242, 7.509, 20.941], [3.489, 10.267, 22.693], [7.092, 8.512, 15.534], [9.219, 9.678, 18.747], [2.217, 7.785, 16.822], [1.802, 2.946, 17.231], [4.438, 8.278, 14.664], [10.617, 6.05, 19.175], [10.49, 7.829, 22.759], [3.492, 6.39, 21.236], [3.474, 9.98, 18.818], [1.709, 4.639, 18.655], [3.549, 3.957, 18.949], [9.065, 9.758, 16.735], [6.991, 6.394, 21.233], [7.521, 10.633, 15.469], [10.495, 2.577, 22.753], [2.196, 2.877, 14.34], [8.742, 8.981, 22.331], [5.505, 3.098, 17.211], [8.746, 4.986, 20.753], [1.746, 2.261, 20.934], [1.737, 10.233, 20.746], [7.289, 3.639, 18.741], [6.994, 10.273, 22.702], [5.485, 5.811, 16.899], [5.247, 10.234, 20.747], [10.496, 5.019, 22.71], [2.299, 8.383, 18.712], [3.492, 2.574, 22.759], [6.931, 6.144, 19.083], [8.837, 6.635, 17.294], [5.237, 4.983, 20.754], [5.241, 3.726, 22.334], [8.306, 1.825, 16.733], [6.992, 5.02, 22.704], [3.646, 6.842, 15.734], [6.843, 7.38, 17.291], [10.618, 7.01, 16.275], [3.153, 6.548, 19.105], [8.74, 7.51, 20.942], [10.493, 1.142, 21.226], [6.991, 2.58, 22.755], [1.742, 8.977, 22.331], [6.991, 1.144, 21.228], [3.494, 7.827, 22.762], [10.491, 10.271, 22.701], [8.743, 2.261, 20.94], [10.802, 8.585, 18.55], [7.684, 4.33, 15.684], [1.744, 3.726, 22.332], [1.742, 4.982, 20.751], [6.901, 2.113, 17.778], [4.269, 6.606, 12.053], [5.033, 8.262, 17.47], [6.888, 0.99, 19.158], [1.958, 3.892, 15.731], [6.326, 10.405, 13.916], [5.993, 8.72, 14.073], [3.588, 4.688, 15.789], [2.383, 6.558, 14.189], [2.621, 7.233, 12.588], [10.282, 3.453, 15.564], [0.758, 0.562, 16.183]]}, "run_times": ["melt and quench of 2 cells with the learned potential PET-MAD, 64 runs (156 atoms): 2,518 to 5,607 s each on 4 vCPUs (AMD EPYC, Intel Xeon).", "r²SCAN relaxation, 128 runs (156 atoms): 89 to 1,239 s each on 16 vCPUs (AMD EPYC, Intel Xeon).", "HSE06 single point, 3 runs (156 atoms): 444 to 1,556 s each on 16 vCPUs (AMD EPYC, Intel Xeon)."]}